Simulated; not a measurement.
{"formula": "La6ON5", "space_group": "C2/m", "property": "electric field gradients and quadrupole couplings", "method": {"name": "r²SCAN", "program": "dft", "known_error": "In our tests on 74 crystals, 83 quadrupole couplings of various elements lay typically 10% from the measured ones, and within 25% four times in five, though small ones can be far off."}, "notes": ["The gradients are for atoms at rest. Vzz is the tensor's principal value of largest size. A coupling is the size of eQVzz/h, for the isotope's tabulated quadrupole moment Q (Stone, IAEA, INDC(NDS)-0833, 2021). A site's number counts its element's sites in the structure's order."], "caution": "Some of these results are doubtful; see the notes after them.", "values": {"sites": {"La1": {"Vzz_1e21_V_per_m2": 7.12, "asymmetry": 0.1, "isotope": "139La", "quadrupole_coupling_size_MHz": 35.4, "highest_NQR_line_MHz": 7.59}, "La2": {"Vzz_1e21_V_per_m2": 6.76, "asymmetry": 0.11, "isotope": "139La", "quadrupole_coupling_size_MHz": 33.7, "highest_NQR_line_MHz": 7.2}, "O": {"Vzz_1e21_V_per_m2": 0.13, "asymmetry": 0.4, "isotope": "17O", "quadrupole_coupling_size_MHz": 0.082, "highest_NQR_line_MHz": 0.024}, "N1": {"Vzz_1e21_V_per_m2": 0.31, "asymmetry": 0.92, "Vzz_axis": "at 86° to its shortest bond (to La)", "isotope": "14N", "quadrupole_coupling_size_MHz": 0.154, "highest_NQR_line_MHz": 0.151}, "N2": {"Vzz_1e21_V_per_m2": -0.17, "asymmetry": 0.01, "Vzz_axis": "at 54° to its shortest bond (to La)", "isotope": "14N", "quadrupole_coupling_size_MHz": 0.085, "highest_NQR_line_MHz": 0.064}, "N3": {"Vzz_1e21_V_per_m2": 0.17, "asymmetry": 0.79, "Vzz_axis": "at 74° to its shortest bond (to La)", "isotope": "14N", "quadrupole_coupling_size_MHz": 0.084, "highest_NQR_line_MHz": 0.08}}}, "structure": {"cell": {"a": 6.46, "b": 11.192, "c": 6.461, "beta": 109.5}, "sites": [["La", "4i", 0.2534, 0, 0.7476], ["La", "8j", 0.2479, 0.3316, 0.7485], ["O", "2a", 0, 0, 0], ["N", "2d", 0, 0.5, 0.5], ["N", "4g", 0, 0.3343, 0], ["N", "4h", 0, 0.1696, 0.5]], "relaxed_in": "r²SCAN", "starting_structure": "a calculated one from the Alexandria database"}, "ground_state": {"method": "r²SCAN", "program": "dft", "energy_above_hull_meV_per_atom": 0, "magnetic_order": "none"}, "notes_on_the_results": {"notes": ["At N2, a coarser mesh of k-points changes the gradient by 7%.", "At N3, a coarser mesh of k-points changes the gradient by 7%.", "By Löwdin's projections, N1's p orbital along the axis of Vzz holds 1.38 electrons, and the two across it 1.38 each on average; N2's p orbital along the axis of Vzz holds 1.38 electrons, and the two across it 1.38 each on average; N3's p orbital along the axis of Vzz holds 1.38 electrons, and the two across it 1.38 each on average. These counts move charge from anions to cations, so they compare only between sites with like neighbours, and to about 0.03 electron. In our tests an imbalance of under 0.2 electron followed the gradient poorly.", "At La1, La2 and O, a coarser mesh of k-points may change the gradient by up to a quarter, or by 0.04 × 10²¹ V/m² where it is small.", "Where the asymmetry is near 1, Vzz's sign and axis say little."]}, "run_times": {"this_property": ["r²SCAN single point with electric field gradients, 2 runs (12 atoms): 13 s (8×8×8 k-mesh) and 20 s (840 k-points) on 16 vCPUs (AMD EPYC).", "r²SCAN single point (12 atoms, 8×8×8 k-mesh): 17 s on 16 vCPUs (AMD EPYC).", "Together these used 13 vCPU-minutes."]}}